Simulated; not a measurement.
{"material": "amorphous Al₀.₇B₀.₃O₁.₅ on 4H-SiC", "family": "amorphous insulators on GaN and silicon carbide", "design": {"channel": "4H-SiC", "host": "Al", "guest": "B", "share": 0.3, "nitrogen": 0}, "what": "band alignment of amorphous Al₀.₇B₀.₃O₁.₅ on 4H-SiC(0001)", "method": "The line-up is the mean of 10 stacks in r²SCAN, and the insulator's edges are the median of 6 vibrating cells in dielectric-dependent PBE0. All were quenched with the learned potential PET-MAD. The channel's edges are HSE06's, with spin–orbit coupling. The code is our DFT code, but for the channel's lattice and spin–orbit shift and the permittivity, which are VASP's. The interfaces are abrupt, with no interlayer. A stack has a gap if r²SCAN gives it over 0.3 eV at its one k-point. The others are averaged in, and the barriers are unsound if they are the majority. The optical permittivity is from r²SCAN in VASP.", "check_against_measurements": {"summary": "Barriers for holes were compared with 18 photoemission values from three groups, mostly of simple oxides on GaN. A change of insulator within one group's values was 0.63 eV off, against 1.03 eV for predicting no change, but among the metal oxides alone it was hardly better than predicting no change. Barriers for electrons failed the same check (1.6 eV off, no better than no change), and oxynitrides, the interface's own dipole and the other properties are unchecked.", "properties": {"barrier for holes": {"bar": "missed, with an error in a change of 0.63 eV, where 0.5 was allowed and predicting no change gives 1.03", "least_change_taken_as_resolved": "0.65 eV"}}, "failed": {"barrier for electrons": "an error in a change of 1.63 eV, against a bar of 0.50 and 1.60 for predicting no change"}}, "known_limit": "Against 12 measured cases on GaN and SiC, ten of this method's conduction edges were within about 0.8 eV, as often high as low. MgO's was about 3 eV too low, and that of an oxide of Al and Ti 1.5 eV too high. So a change in the barrier for electrons between insulators was no better than predicting none.", "caveats": ["By our own rule, a cell is partly crystallised if its cations' strongest Bragg peak is over half a perfect crystal's. Glassy ones have 0.15 to 0.4 of it, and some lie between.", "The hybrid's gaps of these glasses can miss those of real films by about 2 eV either way. Silica's is 9.9 eV against a measured 8.9 (Afanas'ev and Stesmans, 2000), and MgO's barriers on GaN are 2.3 eV for holes and 0.1 for electrons, against a measured 1.2 and 2.8 (Supardan and colleagues, 2019)."], "against_photoemission": "This very pair wasn't compared. In the check's Al₂O₃ on 4H-SiC, the insulator's conduction edge over the channel's valence edge is 0.82 eV below one group's measured value, and the barrier for holes is 0.71 eV above one group's measured value. This design may miss by another amount.", "percent_of_stacks_with_a_gap": 100.0, "channel_gap_ev": 3.137, "values": {"electron_barrier_ev": 1.66, "hole_barrier_ev": 3.363, "insulator_gap_ev": 8.161, "density_g_cm3": 2.509, "optical_permittivity": 2.416}, "standard_errors_of_sampling": {"electron_barrier_ev": 0.204, "hole_barrier_ev": 0.208, "insulator_gap_ev": 0.11, "density_g_cm3": 0.021, "optical_permittivity": 0.021}, "partly_crystallised_but_counted_with_the_rest": {"stacks": "0 of 10", "cells_of_the_glass": "0 of 6"}, "definitions": "The barrier for holes is the channel's valence edge less the insulator's, and that for electrons is the insulator's conduction edge less the channel's. By our own rule, the glass's valence edge passes over one filled level for every 20 anions, which in oxides usually puts it 0.2 to 0.7 eV under the highest, and with nitrogen can put it further. Its conduction edge passes over up to as many empty levels that are spread over fewer than ten atoms.", "run_times": ["r²SCAN and HSE06 on the channel's crystal in our DFT code (8 atoms): 8 s on 16 vCPUs (Intel Xeon).", "melt, quench and vibrations of the glass with PET-MAD, 6 runs (125 atoms): 1,975 to 2,068 s each on 4 vCPUs (AMD EPYC).", "r²SCAN relaxation of the glass in our DFT code, 6 runs (125 atoms): 173 to 475 s each on 16 vCPUs (AMD EPYC, Intel Xeon).", "levels of the glass in our DFT code, once with HSE06 and twice with dielectric-dependent PBE0, 6 runs (125 atoms): 209 to 806 s each on 16 vCPUs (AMD EPYC).", "melt and quench of the insulator on the channel with PET-MAD, 10 runs (295 atoms): 1,276 to 2,030 s each on 16 vCPUs (AMD EPYC).", "r²SCAN relaxation of the stack in our DFT code, 10 runs (391 atoms): 127 to 866 s each on 16 vCPUs (AMD EPYC, Intel Xeon)."]}